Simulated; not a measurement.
{"formula": "Mg6RuGa2", "space_group": "P-62m", "property": "electric field gradients and quadrupole couplings", "method": {"name": "r²SCAN", "program": "dft", "known_error": "In our tests on 74 crystals, none a known magnet or with a U, 83 quadrupole couplings lay typically 10% from the measured ones, but small ones can be far off, and in four salts with nearly degenerate d orbitals Fe's Mössbauer splittings were mostly 1.6 to 3 times too large."}, "notes": ["The gradients are for atoms at rest. Vzz is the tensor's principal value of largest size. A coupling is the size of eQVzz/h, for the isotope's tabulated quadrupole moment Q (Stone, IAEA, INDC(NDS)-0833, 2021). A site's number counts its element's sites in the structure's order.", "The gradients are those of the magnetic state, whose order, uneven filling of the orbitals or slight distortion can give a site a gradient or an asymmetry that the structure's symmetry forbids. Where it makes a site's atoms differ, the largest is given. An NQR line leaves out the hyperfine field of that order, which would split it.", "The remaining notes are on the crystal's structure and ground state.", "r²SCAN can give a metal moments that are too large, or that the real one lacks, and can choose the wrong order."], "caution": "Some of these results are doubtful; see the notes after them.", "values": {"sites": {"Mg1": {"Vzz_1e21_V_per_m2": -0.66, "asymmetry": 0.36, "isotope": "25Mg", "quadrupole_coupling_size_MHz": 3.2, "highest_NQR_line_MHz": 0.936}, "Mg2": {"Vzz_1e21_V_per_m2": -0.98, "asymmetry": 0.63, "isotope": "25Mg", "quadrupole_coupling_size_MHz": 4.72, "highest_NQR_line_MHz": 1.33}, "Ru": {"Vzz_1e21_V_per_m2": 1.8, "asymmetry": 0.0, "isotope": "101Ru", "quadrupole_coupling_size_MHz": 20.0, "highest_NQR_line_MHz": 6.01}, "Ga": {"Vzz_1e21_V_per_m2": 7.21, "asymmetry": 0.0, "Vzz_axis": "along c (towards a neighbouring Ga)", "isotope": "69Ga", "quadrupole_coupling_size_MHz": 29.8, "highest_NQR_line_MHz": 14.9}}}, "structure": {"cell": {"a": 7.94, "c": 3.072}, "sites": [["Mg", "3f", 0.3633, 0, 0], ["Mg", "3g", 0.7178, 0, 0.5], ["Ru", "1a", 0, 0, 0], ["Ga", "2d", "1/3", "2/3", 0.5]], "relaxed_in": "r²SCAN", "starting_structure": "a calculated one from the Alexandria database"}, "ground_state": {"method": "r²SCAN", "program": "dft", "energy_above_hull_meV_per_atom": 61, "magnetic_order": "ferromagnetic"}, "notes_on_the_results": {"notes": ["By Löwdin's projections, Ga's p orbital along the axis of Vzz holds 0.82 electrons, and the two across it 1.25 each on average. These counts move charge from anions to cations, so they compare only between sites with like neighbours, and to about 0.03 electron. In our tests such counts followed large changes of a gradient, but not always those of about 10%.", "At Mg1, Mg2 and Ru, a coarser mesh of k-points may change the gradient by up to a quarter, or by 0.04 × 10²¹ V/m² where it is small.", "The remaining notes are on the crystal's structure and ground state.", "The ground state leaves out spin–orbit coupling, which is strong on Ru, and can change or remove the moments, and with them the order and any gap."]}, "run_times": {"this_property": ["r²SCAN single point with electric field gradients, 2 runs (9 atoms, spin-polarised): 40 s (1,344 k-points) and 67 s (3,267 k-points) on 16 vCPUs (AMD EPYC).", "r²SCAN single point (9 atoms, 768 k-points, spin-polarised): 1.9 min on 4 vCPUs (AMD EPYC).", "Together these used 36 vCPU-minutes."]}}